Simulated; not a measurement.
{"formula": "K3Yb(BO3)2", "space_group": "Pnnm", "property": "relaxed structure and formation energy", "method": {"name": "r²SCAN", "program": "our DFT code", "known_error": "On oxides and halides in our tests, it missed measured formation enthalpies by 0.07 eV per atom and volumes by 1% on average. Its competing phases and elements may have used any of our builds. Put on one zero, their energies agreed within 0.13 meV per atom in nine of ten, but about one magnetic run in fifty ended in another state."}, "notes": ["A learned potential took the relaxation's first steps, and DFT finished it. No distortion of lower symmetry was looked for, except any that an order of spins or orbitals brings, so the crystal may be unstable against one.", "The values with spin–orbit coupling rest on a further run, with no atom moved and the spins started along c. All the others leave it out. In our tests on six compounds, our DFT code and VASP differed by 0.01 eV per atom on average in the coupling's effect on the formation energy.", "The hull is built from a list of measured and predicted phases of these elements, in the same method. Most of those were relaxed by a learned potential and then loosely by DFT, which in a few left the potential's cell as it was.", "A label such as K1 counts that element's sites, in the structure's order.", "The formation energy is relative to bcc K, fcc Yb, α-rhombohedral B and O₂ molecules.", "Our list of phases has no other structure of this formula, so none was compared.", "r²SCAN binds trivalent Yb too weakly, by about 0.6 eV for each Yb atom beyond its usual error, and divalent YbCl₂ by 0.4, in our tests against measurement. It also puts Yb's filled 4f levels too high, which narrows the gap of a compound of divalent Yb or closes it.", "Beside the open 4f shell of trivalent Ce, Eu or Yb, the gap in r²SCAN usually opens at the 4f levels, and was 4 to 8 times too narrow in our tests on five oxides.", "r²SCAN can choose the wrong magnetic order, or give one to a crystal that really has none."], "caution": "Some of these results are doubtful; see the notes after them.", "structure": {"cell": {"a": 6.749, "b": 9.3, "c": 5.499}, "sites": [["K", "2a", 0, 0, 0], ["K", "4g", 0.2278, 0.3323, 0], ["Yb", "2d", 0, 0.5, 0.5], ["B", "4g", 0.2346, 0.6662, 0], ["O", "4g", 0.3089, 0.8048, 0], ["O", "8h", 0.1965, 0.5969, 0.2178]], "relaxed_in": "r²SCAN", "before_relaxation": {"source": "a guess, made by putting other elements into another crystal's structure, and relaxing or resizing it with learned potentials", "space_group": "Pnnm", "cell": {"a": 6.808, "b": 9.264, "c": 5.485}, "sites": [["K", "2a", 0, 0, 0], ["K", "4g", 0.223, 0.3319, 0], ["Yb", "2d", 0, 0.5, 0.5], ["B", "4g", 0.2337, 0.6669, 0], ["O", "4g", 0.308, 0.806, 0], ["O", "8h", 0.1952, 0.5973, 0.2184]]}}, "values": {"formation_energy_eV_per_atom": -2.605, "energy_above_hull_meV_per_atom": 0, "cohesive_energy_eV_per_atom": 5.44, "band_gap_eV": 0.68, "gap_is_direct": true, "least_direct_gap_eV": 0.68, "density_g_per_cm3": 3.93, "volume_Å3_per_atom": 14.38, "magnetic_order": "ferromagnetic", "kind_of_order_is_decided_in_this_method": false, "net_moment_μB_per_formula_unit": 1.0, "formation_energy_with_spin_orbit_eV_per_atom": -2.616, "band_gap_with_spin_orbit_eV": 0.69, "dimensions_of_bonding": 3, "is_polar": false, "nearest_neighbours_Å": {"B–O": 1.38, "Yb–O": 2.23, "K–O": 2.72}, "neighbours": {"K1": "6 O (4 at 2.72 and 2 at 2.76 Å)", "K2": "9 O (6 at 2.73 to 2.77 and 3 at 3.17 to 3.38 Å) [1 more O at 3.84 Å]", "Yb": "6 O at 2.23 Å [YbO₆ octahedron]", "B": "3 O at 1.38 Å", "O1": "1 B at 1.38 Å, 1 Yb at 2.23 Å and 4 K (1 at 2.76, 2 at 2.77 and 1 at 3.38 Å)", "O2": "1 B at 1.38 Å, 1 Yb at 2.23 Å and 4 K (3 at 2.72 to 2.74 and 1 at 3.17 Å)"}, "shortest_distances_of_other_pairs_Å": {"K–B": 3.11, "K–Yb": 3.37, "K–K": 3.45}, "lowest_mixture_of_other_formulas": [{"formula": "K4B2O5", "space_group": "C2/c", "share_of_atoms": 0.458, "formation_energy_eV_per_atom": -2.24, "structure_is_by_analogy": true}, {"formula": "KBO2", "space_group": "R-3c", "share_of_atoms": 0.333, "formation_energy_eV_per_atom": -2.467, "structure_is_from": "the Materials Project"}, {"formula": "Yb2O3", "space_group": "Ia-3", "share_of_atoms": 0.208, "formation_energy_eV_per_atom": -3.469, "structure_is_from": "the Materials Project"}], "energy_above_that_mixture_meV_per_atom": -34}, "notes_on_the_results": {"notes": ["Another state ties with parallel spins, which are shown by convention.", "The lowest orders that were compared lie within 1 meV per magnetic atom of each other, so in this method the crystal would order only below about 10 K, if at all, unless other pairs of spins couple more strongly.", "Through its 6 O, Yb shares corners with 6 B. Through its 3 O, B shares corners with 3 Yb. That count leaves out K.", "The relaxed crystal is itself among the listed phases, one built by analogy with a form of K₃YB₂O₆.", "The magnetic order is undecided, since the lowest states are too close to rank with confidence.", "The gap depends on the order: in r²SCAN and on the same k-points, another state, with opposed spins and no net moment, has a gap that is 0.05 eV wider.", "The band gap is direct, at Γ. Both edges of the gap belong to the minority spin."]}, "run_times": {"relaxation_and_ground_state": ["The learned potential PET-MAD, first guess at the structure, which DFT may not use (24 atoms): 11 s on 4 vCPUs (Intel Xeon).", "Our DFT code, r²SCAN single point, 4 runs (24 atoms): from 15 s (36 k-points, light settings) to 48 s (48 k-points, spin-polarised, light settings) on 4 vCPUs (Intel Xeon), summing to 2.4 min.", "Our DFT code, r²SCAN single point, 10 runs (spin-polarised): from 8 s (24 atoms, 36 k-points, light settings) to 40 s (24 atoms, 128 k-points) on 16 vCPUs, summing to 4.0 min.", "Our DFT code, r²SCAN relaxation, 4 runs (spin-polarised): from 41 s (24 atoms, 120 k-points, 5 steps) to 2.1 min (48 atoms, 60 k-points, 5 steps) on 16 vCPUs (Intel Xeon), summing to 4.7 min.", "Our DFT code, r²SCAN single point with band energies, 4 runs (24 atoms, spin-polarised): from 29 s (120 k-points, bands at 4 k-points) to 75 s (120 k-points, bands at 6 k-points) on 16 vCPUs (Intel Xeon), summing to 3.8 min.", "Our DFT code, r²SCAN+SOC single point with band energies (24 atoms, 36 k-points, bands at 15 k-points): 22 s on 16 vCPUs (AMD EPYC).", "Together these used 3.6 vCPU-hours."]}}